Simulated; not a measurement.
{"formula": "Cs2RbAsO4", "space_group": "Imm2", "property": "band gap", "method": {"name": "HSE06, without phonons or spin–orbit coupling, but for the values that name the coupling", "program": "dft", "known_error": "In our tests on crystals other than halides to which it gave 4 to 6 eV, HSE06 missed 14 measured band gaps by 0.4 eV on average, nearly always too narrow, and 28 edges of absorption by as much, either way."}, "structure": {"cell": {"a": 6.44, "b": 8.584, "c": 6.741}, "sites": [["Cs", "4d", 0, 0.2431, 0], ["Rb", "2a", 0, 0, 0.5183], ["As", "2b", 0, 0.5, 0.4437], ["O", "4c", 0.2862, 0, 0.7957], ["O", "4d", 0, 0.3359, 0.5846]], "relaxed_in": "r²SCAN", "starting_structure": "a calculated one from the Open Quantum Materials Database"}, "values": {"band_gap_eV": 4.74, "gap_type": "direct", "valence_top_at": "Γ", "conduction_bottom_at": "Γ", "least_direct_gap_eV": 4.74, "band_gap_with_spin_orbit_eV": 4.73}, "ground_state": {"method": "r²SCAN", "program": "dft", "energy_above_hull_meV_per_atom": 38, "band_gap_eV": 3.79, "magnetic_order": "none"}, "notes_on_the_results": {"notes": ["The gap with spin–orbit coupling is HSE06's, less the 0.01 eV that the coupling takes from the gap in r²SCAN on this structure."]}, "run_times": {"this_property": ["HSE06 single point with band energies (8 atoms, 3×3×3 k-mesh, bands at 6 k-points): 6 s on 16 vCPUs (Intel Xeon).", "r²SCAN+SOC single point with band energies (8 atoms, 4×4×4 k-mesh, with a search for the band edges over many further k-points): 28 s on 16 vCPUs (Intel Xeon).", "Together these used 9.1 vCPU-minutes.", "Of these, the runs added for a study of the band edges with spin–orbit coupling (methods run: r²SCAN+SOC) used 7.5 vCPU-minutes.", "A calculation may also rest on runs that weren't added for it."]}}